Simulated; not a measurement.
{"formula": "Y2Rh2ZnAl", "space_group": "Ibam", "property": "plasma frequency and Fermi velocity", "method": {"name": "r²SCAN", "program": "The DFT code and BoltzTraP2 26.3.1", "known_error": "In our tests on 28 metals, its plasma frequencies missed the measured ones by 13% in the median and were mostly too high, most of all in the magnets Fe and FeSn, at 1.7 and 2.6 times the measured."}, "notes": ["BoltzTraP2 interpolated the bands from 2800 irreducible k-points. The sums over the Fermi surface are at 300 K, without spin–orbit coupling. The plasma frequency is Drude's, unscreened. All electrons are taken to have one mean free path λ, which isn't calculated. Correlations that make electrons heavier are left out."], "structure": {"cell": {"a": 5.659, "b": 14.273, "c": 5.723}, "sites": [["Y", "8j", 0.2358, 0.1703, 0], ["Rh", "8j", 0.2306, 0.3858, 0], ["Zn", "4a", 0, 0, 0.25], ["Al", "4b", 0.5, 0, 0.25]], "relaxed_in": "r²SCAN", "starting_structure": "a calculated one from the Alexandria database"}, "values": {"plasma_frequency_eV": 3.7, "rms_fermi_velocity_1e5_m_per_s": 4.15, "resistivity_times_mean_free_path_1e-16_ohm_m2": 15.9, "lowest_plasma_frequency_eV": 2.63, "highest_plasma_frequency_eV": 4.26, "resistivity_times_mean_free_path_along_best_axis_1e-16_ohm_m2": 12.1, "resistivity_times_mean_free_path_along_worst_axis_1e-16_ohm_m2": 29.1}, "ground_state": {"method": "r²SCAN", "program": "dft", "energy_above_hull_meV_per_atom": 70, "magnetic_order": "none"}, "notes_on_the_results": {"notes": ["The plasma frequency is 4.26 eV along c, 4.00 along a and 2.63 along b, with a root mean square of 3.70. On their own k-mesh, these sums have 0.58 states per eV and atom at the Fermi level.", "The resistivity times λ is 12.1 × 10⁻¹⁶ Ω m² along c, 13.9 along a and 29.1 along b, with a harmonic mean of 15.9."]}, "run_times": {"this_property": ["r²SCAN single point with band energies, 11 runs (12 atoms, 200 k-points): from 11 s (bands at 65 k-points) to 41 s (bands at 933 k-points) on 16 vCPUs (AMD EPYC), summing to 4.7 min.", "BoltzTraP2, band interpolation and Boltzmann transport, 5 runs (12 atoms, 6 bands): from 3 s (65 irreducible k-points) to 41 s (2,800 irreducible k-points) on 4 vCPUs, summing to 56 s.", "Together these used 79 vCPU-minutes."]}}